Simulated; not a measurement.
{"formula": "Sr2CaS3", "space_group": "P-3m1", "property": "Seebeck coefficient against doping and temperature", "of": {"carriers": "electrons"}, "method": {"name": "Boltzmann equation at a constant relaxation time, on r²SCAN's bands with spin–orbit coupling and without rVV10", "program": "The DFT code and BoltzTraP2 26.3.1", "known_error": "In our only tests with gaps over 1 eV in r²SCAN, on three oxides and TiCoSb, whose gaps reach 2.2 eV, it fell short of all 14 measured coefficients, typically by a third. Our checks add no k-points between the lines that a note describes, so a value can occasionally be off by several times what they show, above all where many bands cross near an edge, as in a supercell."}, "notes": ["Each mass is that of one parabolic band with as many electrons and the same conductivity or Seebeck coefficient.", "The values without an axis are for grains of all orientations side by side.", "While one sign of carrier conducts, the coefficient depends on how the relaxation time changes with energy, and not on its length. The second set of values has scattering in proportion to the density of states, which in doped crystals missed measurements by more, nearly always falling short, and sometimes had the wrong sign.", "The highest power factor is sought among the dopings of 10¹⁷ to 10²¹ per cm³ that give the coefficient the carriers' own sign, and leave the Fermi level within 0.5 eV of the gap.", "Doping only moves the Fermi level in the static crystal's bands, which is crude at 10²¹ per cm³. Phonon drag and polarons are left out, and whether the crystal can be so doped or so heated isn't calculated.", "The remaining notes are on the crystal's structure and ground state.", "The gap in r²SCAN+rVV10 is typically 20 to 30% too narrow, by our tests."], "values": {"net_doping_per_cm3": [1e+18, 1e+19, 1e+20, 1e+21], "seebeck_coefficient_microvolt_per_K": {"300 K": [-498, -303, -127, -32], "600 K": [-588, -391, -201, -62], "900 K": [-642, -444, -250, -90]}, "seebeck_coefficient_with_scattering_by_density_of_states_microvolt_per_K": {"300 K": [-454, -260, -94, -18], "600 K": [-543, -346, -160, -38], "900 K": [-594, -397, -206, -58]}, "seebeck_coefficient_by_axis_microvolt_per_K": {"a": {"300 K": [-498, -302, -127, -32], "600 K": [-588, -391, -202, -62], "900 K": [-642, -444, -250, -91]}, "c": {"300 K": [-499, -303, -127, -31], "600 K": [-588, -391, -201, -62], "900 K": [-641, -443, -250, -89]}}, "conductivity_over_relaxation_time_1e18_per_ohm_m_s": {"300 K": [0.066, 0.66, 6.6, 61], "600 K": [0.065, 0.65, 6.4, 60], "900 K": [0.064, 0.64, 6.3, 60]}, "conductivity_over_relaxation_time_by_axis_1e18_per_ohm_m_s": {"a": {"300 K": [0.066, 0.66, 6.6, 61], "600 K": [0.065, 0.65, 6.4, 60], "900 K": [0.064, 0.64, 6.3, 60]}, "c": {"300 K": [0.066, 0.66, 6.6, 61], "600 K": [0.065, 0.65, 6.5, 60], "900 K": [0.064, 0.64, 6.3, 60]}}, "fermi_level_above_the_conduction_band_bottom_eV": {"300 K": [-0.08, -0.02, 0.07, 0.33], "600 K": [-0.23, -0.1, 0.04, 0.33], "900 K": [-0.39, -0.21, -0.01, 0.32]}, "conductivity_mass_in_electron_masses": {"300 K": [0.42, 0.42, 0.43, 0.46], "600 K": [0.43, 0.43, 0.44, 0.47], "900 K": [0.44, 0.44, 0.45, 0.47]}, "seebeck_mass_in_electron_masses": {"300 K": [1.0, 1.0, 1.0, 1.1], "600 K": [1.0, 1.0, 1.0, 1.1], "900 K": [1.1, 1.1, 1.1, 1.1]}, "highest_power_factor_over_relaxation_time_1e10_W_per_m_K2_s": {"300 K": 11, "600 K": 29, "900 K": 53}, "doping_at_that_power_factor_per_cm3": {"300 K": 9e+19, "600 K": 3e+20, "900 K": 5e+20}, "seebeck_coefficient_at_that_power_factor_microvolt_per_K": {"300 K": -132, "600 K": -133, "900 K": -136}, "gap_of_these_bands_eV": 2.8}, "structure": {"cell": {"a": 4.173, "c": 10.232}, "sites": [["Sr", "2d", "1/3", "2/3", 0.3278], ["Ca", "1a", 0, 0, 0], ["S", "1b", 0, 0, 0.5], ["S", "2d", "1/3", "2/3", 0.845]], "relaxed_in": "r²SCAN+rVV10", "starting_structure": "a calculated one from the Open Quantum Materials Database"}, "ground_state": {"method": "r²SCAN+rVV10", "program": "dft", "energy_above_hull_meV_per_atom": 12, "magnetic_order": "none"}, "notes_on_the_results": {"notes": ["The bands have a gap of 2.80 eV, against a gap of 2.83 eV without spin–orbit coupling.", "Within 0.3 eV of their bottom, the conduction bands have minima at M (3 valleys). Valleys with a barrier of under 15 meV between them count as one. Where two bands cross, the interpolation can make the crossing look like a valley.", "The sums count the calculated bands' states within 1.2 eV of the band edges, with BoltzTraP2's limit on the Fermi function's argument (fd._FD_XMAX) set to 60. For the second set, our script finds the mean squared velocity at each energy in bins of 0.005 meV, on up to eight randomly shifted k-meshes.", "BoltzTraP2 interpolated the bands from 529 k-points that symmetry leaves distinct, and misses further points near the edges by about 2 meV. The crystal's lattice planes lie up to 10.2 Å apart, so each k-point near a band edge was put on a line of 12 across the zone, at right angles to those planes. As a check, the sums were repeated with lines of half as many, and with a Fourier series that is smoother from one line to the next, each time with other random shifts. That changes the given tables of Seebeck coefficients and conductivities by 3% or less, with a coefficient's size taken as at least 86 μV/K and at most 500."]}, "run_times": {"this_property": ["r²SCAN single point, 2 runs (6 atoms): 5 s (72 k-points) and 6 s (243 k-points) on 4 vCPUs (AMD EPYC).", "r²SCAN single point with band energies, 2 runs (6 atoms, 72 k-points): 6 s (bands at 11 k-points) and 8 s (bands at 58 k-points) on 4 vCPUs (AMD EPYC).", "r²SCAN+SOC single point with band energies, 3 runs (6 atoms, 72 k-points): from 6 s (bands at 31 k-points) to 12 s (bands at 118 k-points) on 16 vCPUs (AMD EPYC), summing to 28 s.", "r²SCAN+SOC single point with band energies, 2 runs (6 atoms, 72 k-points, bands at 158 k-points): 84 s to 1.8 min each on 4 vCPUs (Intel Xeon).", "BoltzTraP2, band interpolation and Boltzmann transport, 3 runs (6 atoms, 9 bands): from 14 s (529 irreducible k-points) to 16 s (415 irreducible k-points) on 4 vCPUs (AMD EPYC), summing to 45 s.", "BoltzTraP2, band interpolation and search for valleys (6 atoms, 9 bands, 219 irreducible k-points): 2 s on 4 vCPUs (Intel Xeon).", "Together these used 25 vCPU-minutes."]}}